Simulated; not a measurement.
{"material": "Na on InAlAs₂(001)", "family": "semiconductors under one contact", "design": {"semiconductor": "InAlAs2", "face": "(001)", "contact": "Na"}, "name": "Na on InAlAs₂(001)", "semiconductor": "InAlAs2", "semiconductor_face": "(001)", "contact": "Na", "contact_structure": "bcc", "contact_space_group": "Im-3m", "spin": "none, so any magnetic order is left out", "terminating_element": null, "segregated_element": null, "method": "Periodic cells of alternating semiconductor and contact, each with two interfaces and its own orientation of the contact, which takes the strain. The learned potential PET-MAD chose each cell's endings and arrangement. Our DFT code then relaxed all but the semiconductor's middle in r²SCAN (PAW, 480 eV). A barrier joins r²SCAN's Fermi level to the bulk's HSE06 band edges through the electrostatic potential in that middle, with spin–orbit coupling in the valence edge. It and the interface energy are means of the cell's two interfaces. The interface energy is against the bulk semiconductor and the strained contact, whose strain energy is the learned potential's, at the chemical potentials given, which are in the middle of any range that is left free, and against the pure element for any added atoms. That with no reservoir has each cell at the potentials that favour it least, of those that the two crystals allow with the difference between the two mixed elements held as given. A relaxation has settled once its forces are under 0.12 eV/Å and the next step promises under 0.03 eV, or once they are under 0.35 eV/Å and two steps have gained under 0.03 eV.", "check_against_measurements": {"summary": "The calculated electron barriers were compared with 84 published values, for cleanly laid metals and a few silicides on 16 semiconductors, and their difference between two semiconductors under one contact was 0.42 eV off (root mean square), or 0.38 eV without two partly finished cases. Diamond, SiC, GaN and ZnO were then set aside, as their barriers had been 0.6 to 1.2 eV off in separate checks of changing the contact, and on the other eleven it was 0.30 eV off, against 0.58 eV for predicting none, with barriers that were 0.16 eV too low on average, and nearly 0.4 eV on ZnS, ZnTe and CdTe. The difference between two contacts on one III–V crystal was worse than predicting none, and so was that between two nitrides or other such compounds on Si or Ge. On Ge, counting a later comparison, six of the seven contacts that were calculated under 0.35 eV measure 0.49 to 0.60. The ordered alloys, InAs, GaSb, AlSb, AlP, BP, BAs, BeTe, CdSe, the polar faces of CdS, compound contacts on any of these but Si and Ge, hole barriers, interface energies and the effect of changing the face are unchecked.", "properties": {"electron barrier": {"bar": "missed, with an error in a change of 0.42 eV, against a bar of 0.40 and 1.50 for predicting no change, once two partly finished cases are counted", "least_change_taken_as_resolved": "0.45 eV"}}, "failed": {"a barrier's change between two contacts on one III–V crystal": "an error in a change of 0.22 eV, against a bar of 0.40 and 0.17 for predicting no change", "a barrier's change between two nitrides or other such compounds on Si or Ge": "an error in a change of 0.36 eV, against a bar of 0.40 and 0.26 for predicting no change"}}, "notes": ["arsenic's chemical potential is against its layers as r²SCAN relaxed them, which lie much further apart than in grey arsenic", "every interface is clean and at 0 K; the search lets the outer 3 to 4 Å of each crystal mix, which for a reactive metal can take up most or all of the contact, as that may be only 11 Å thick", "the search is short and can miss the lowest arrangement, and the barriers have no image lowering or band bending", "the k-mesh is shifted to leave out the zone's centre, so states at a band's very edge aren't sampled; a negative barrier means that the Fermi level lies in the band, and its size is rough", "VASP supplied the band edges' small steps from the k-mesh to the true extrema, and the spin–orbit shift", "the two mixed elements' chemical potentials differ as the energies of formation of InAs and AlAs do, or as nearly as the contact allows", "InAlAs₂ is an ordered crystal, which stands for the alloy with equal parts"], "caution": "Some of these results are doubtful; see the notes after them.", "electron_barrier_eV": 0.66, "hole_barrier_eV": 0.7, "hse06_band_gap_eV": 1.36, "interface_energy_J_per_m2": -0.93, "interface_energy_with_no_reservoir_J_per_m2": -0.68, "values_are": "means over the cells", "cells_without_a_result": 0, "barrier_standard_error_eV": 0.14, "barrier_standard_error_is": "from the difference between a cell's two interfaces", "chemical_potentials_against_the_elements_eV": {"In": -0.37, "Al": -0.85, "As": -0.37, "Na": 0.0}, "cells": [{"contact_face": "(100)", "contact_strains_percent": [-1.6, -1.6], "area_angstrom2": 86.3, "formula": "Al19As45In18Na34", "electron_barrier_eV": 0.55, "hole_barrier_eV": 0.81, "interface_energy_J_per_m2": -0.98, "rough_electron_barriers_at_the_semiconductors_upper_and_lower_faces_from_the_field_in_its_middle_eV": [0.28, 0.82], "depth_of_the_deepest_atom_whose_bonding_differs_from_the_bulks_angstrom": 4.7, "k_mesh": [4, 4, 1], "largest_force_eV_per_angstrom": 0.096, "relaxation_settled": true, "thickest_mixed_layer_angstrom": 6.3, "contact_atoms": 34, "contact_atoms_over_3.6_angstrom_from_the_semiconductors": 1, "structure_from_the_learned_potential": {"lattice_angstrom": [[4.156, 8.311, 0.0], [-8.311, 4.156, 0.0], [-3.124, 3.386, 34.604]], "species": ["As", "As", "Na", "As", "As", "Na", "Na", "Na", "Na", "Na", "Na", "In", "Na", "Na", "In", "In", "Na", "As", "As", "As", "As", "As", "Al", "Al", "Al", "Al", "Al", "As", "As", "As", "As", "As", "In", "In", "In", "In", "In", "As", "As", "As", "As", "As", "Al", "Al", "Al", "Al", "Al", "As", "As", "As", "As", "As", "In", "In", "In", "In", "In", "As", "As", "As", "As", "As", "Al", "Al", "Al", "Al", "Al", "As", "As", "As", "As", "As", "In", "In", "In", "In", "In", "As", "As", "As", "As", "As", "Na", "Na", "Al", "Al", "Al", "Al", "As", "As", "Na", "As", "As", "Na", "As", "Na", "Na", "Na", "Na", "Na", "As", "Na", "Na", "Na", "Na", "Na", "Na", "Na", "Na", "Na", "Na", "Na", "Na", "Na", "Na", "Na"], "cartesian_positions_angstrom": [[-2.198, 10.12, -14.096], [-6.197, 7.162, -14.283], [-0.844, 7.98, -12.68], [2.069, 8.304, -13.079], [-2.026, 5.211, -12.383], [-4.166, 8.534, -12.17], [-0.243, 2.597, -12.238], [-3.664, 11.689, -12.15], [-4.888, 5.542, -12.244], [-3.652, 2.488, -12.464], [1.124, 5.828, -11.434], [-2.045, 6.713, -10.103], [2.05, 8.476, -9.91], [-2.05, 3.786, -9.69], [-2.092, 9.531, -9.882], [-6.218, 7.446, -9.922], [-6.214, 4.215, -9.179], [-4.35, 10.435, -8.832], [-0.02, 2.051, -8.747], [-4.159, 6.191, -8.599], [0.153, 6.23, -8.714], [-4.064, 2.069, -8.706], [-4.109, 4.086, -7.149], [-4.166, 8.381, -7.294], [-0.065, -0.008, -7.25], [0.056, 4.147, -7.31], [-0.026, 8.272, -7.283], [-6.258, 4.151, -5.911], [-6.22, 8.316, -5.912], [2.042, 8.313, -5.901], [-2.01, 4.146, -5.902], [-2.092, 8.323, -5.924], [-2.078, 10.389, -4.298], [-6.233, 6.233, -4.298], [2.078, 6.233, -4.298], [-2.078, 2.078, -4.298], [-2.078, 6.233, -4.298], [-4.156, 2.078, -2.695], [-4.156, 6.233, -2.695], [-4.156, 10.389, -2.695], [0.0, 2.078, -2.695], [0.0, 6.233, -2.695], [-4.156, 4.156, -1.348], [-4.156, 8.311, -1.348], [0.0, 0.0, -1.348], [0.0, 4.156, -1.348], [0.0, 8.311, -1.348], [-6.233, 4.156, 0.0], [-6.233, 8.311, 0.0], [2.078, 8.311, 0.0], [-2.078, 4.156, 0.0], [-2.078, 8.311, 0.0], [-2.078, 10.389, 1.603], [-6.233, 6.233, 1.603], [2.078, 6.233, 1.603], [-2.078, 2.078, 1.603], [-2.078, 6.233, 1.603], [-4.156, 2.078, 3.206], [-4.156, 6.233, 3.206], [-4.156, 10.389, 3.206], [0.0, 2.078, 3.206], [0.0, 6.233, 3.206], [-4.156, 4.156, 4.554], [-4.156, 8.311, 4.554], [0.0, 0.0, 4.554], [0.0, 4.156, 4.554], [0.0, 8.311, 4.554], [-6.235, 4.107, 5.882], [-6.206, 8.265, 5.941], [2.087, 8.309, 5.877], [-2.087, 4.212, 5.937], [-2.105, 8.312, 5.908], [-2.045, 2.069, 7.451], [-2.233, 10.372, 7.511], [2.09, 6.257, 7.469], [-6.15, 6.113, 7.52], [-2.103, 6.311, 7.584], [0.035, 2.057, 9.041], [-0.094, 10.456, 8.994], [0.062, 6.349, 9.106], [-4.202, 10.26, 9.303], [-4.125, 6.173, 9.413], [1.85, 4.109, 9.754], [-1.634, 4.234, 9.963], [-0.045, 0.051, 10.364], [-0.028, 8.455, 10.363], [-4.519, 3.904, 10.658], [-3.821, 8.283, 11.002], [2.022, 8.847, 11.772], [-6.533, 4.228, 12.025], [0.36, 2.571, 12.132], [-2.601, 2.955, 12.41], [-1.692, 7.876, 12.15], [0.841, 6.16, 11.849], [-5.611, 8.463, 12.766], [-4.504, 11.074, 13.205], [-1.084, 10.444, 13.206], [-1.577, 5.434, 13.733], [-4.427, 5.853, 12.947], [-3.398, 0.014, 14.384], [-3.567, 5.366, 15.969], [1.606, 4.71, 15.439], [-0.559, 11.082, 16.759], [-6.516, 5.213, 15.111], [-1.873, 3.008, 15.338], [-3.301, 8.05, 14.641], [-3.886, 10.34, 17.01], [2.484, 8.858, 17.658], [-3.255, 4.526, 19.487], [3.249, 2.81, 17.786], [-1.298, 6.628, 17.416], [0.019, 9.361, 19.953], [-6.921, 4.279, 19.359], [-0.233, 3.552, 19.221], [-3.059, 8.499, 20.186], [1.946, 6.207, 19.824]]}, "structure_relaxed_in_r2scan": {"lattice_angstrom": [[4.156, 8.311, 0.0], [-8.311, 4.156, 0.0], [-3.108, 3.481, 34.727]], "species": ["As", "As", "Na", "As", "As", "Na", "Na", "Na", "Na", "Na", "Na", "In", "Na", "Na", "In", "In", "Na", "As", "As", "As", "As", "As", "Al", "Al", "Al", "Al", "Al", "As", "As", "As", "As", "As", "In", "In", "In", "In", "In", "As", "As", "As", "As", "As", "Al", "Al", "Al", "Al", "Al", "As", "As", "As", "As", "As", "In", "In", "In", "In", "In", "As", "As", "As", "As", "As", "Al", "Al", "Al", "Al", "Al", "As", "As", "As", "As", "As", "In", "In", "In", "In", "In", "As", "As", "As", "As", "As", "Na", "Na", "Al", "Al", "Al", "Al", "As", "As", "Na", "As", "As", "Na", "As", "Na", "Na", "Na", "Na", "Na", "As", "Na", "Na", "Na", "Na", "Na", "Na", "Na", "Na", "Na", "Na", "Na", "Na", "Na", "Na", "Na"], "cartesian_positions_angstrom": [[-2.269, 9.945, -14.41], [-6.253, 7.028, -14.308], [-0.893, 7.977, -12.749], [2.073, 8.264, -13.129], [-2.025, 5.211, -12.364], [-4.185, 8.525, -12.214], [-0.246, 2.563, -12.204], [-3.519, 11.664, -12.399], [-4.886, 5.531, -12.166], [-3.718, 2.459, -12.407], [1.067, 5.829, -11.44], [-2.047, 6.848, -10.082], [2.089, 8.453, -9.905], [-2.078, 3.851, -9.664], [-2.068, 9.77, -10.131], [-6.19, 7.506, -9.871], [-6.23, 4.265, -9.22], [-4.337, 10.407, -8.761], [-0.028, 2.075, -8.73], [-4.146, 6.199, -8.569], [0.152, 6.25, -8.694], [-4.056, 2.051, -8.663], [-4.115, 4.059, -7.149], [-4.146, 8.4, -7.272], [-0.059, -0.024, -7.239], [0.044, 4.164, -7.295], [-0.027, 8.292, -7.276], [-6.253, 4.155, -5.899], [-6.222, 8.315, -5.898], [2.043, 8.313, -5.886], [-2.017, 4.149, -5.89], [-2.085, 8.316, -5.899], [-2.078, 10.389, -4.298], [-6.233, 6.233, -4.298], [2.078, 6.233, -4.298], [-2.078, 2.078, -4.298], [-2.078, 6.233, -4.298], [-4.156, 2.078, -2.695], [-4.156, 6.233, -2.695], [-4.156, 10.389, -2.695], [0.0, 2.078, -2.695], [0.0, 6.233, -2.695], [-4.156, 4.156, -1.348], [-4.156, 8.311, -1.348], [0.0, 0.0, -1.348], [0.0, 4.156, -1.348], [0.0, 8.311, -1.348], [-6.233, 4.156, 0.0], [-6.233, 8.311, 0.0], [2.078, 8.311, 0.0], [-2.078, 4.156, 0.0], [-2.078, 8.311, 0.0], [-2.078, 10.389, 1.603], [-6.233, 6.233, 1.603], [2.078, 6.233, 1.603], [-2.078, 2.078, 1.603], [-2.078, 6.233, 1.603], [-4.156, 2.078, 3.206], [-4.156, 6.233, 3.206], [-4.156, 10.389, 3.206], [0.0, 2.078, 3.206], [0.0, 6.233, 3.206], [-4.156, 4.156, 4.554], [-4.156, 8.311, 4.554], [0.0, 0.0, 4.554], [0.0, 4.156, 4.554], [0.0, 8.311, 4.554], [-6.234, 4.115, 5.881], [-6.209, 8.265, 5.938], [2.089, 8.318, 5.871], [-2.083, 4.213, 5.938], [-2.101, 8.312, 5.902], [-2.035, 2.071, 7.452], [-2.227, 10.376, 7.498], [2.106, 6.262, 7.456], [-6.147, 6.118, 7.524], [-2.099, 6.314, 7.579], [0.036, 2.059, 9.047], [-0.09, 10.465, 8.974], [0.075, 6.366, 9.087], [-4.189, 10.252, 9.275], [-4.12, 6.172, 9.398], [1.845, 4.118, 9.75], [-1.613, 4.258, 9.971], [-0.039, 0.036, 10.351], [-0.031, 8.469, 10.35], [-4.522, 3.894, 10.644], [-3.803, 8.282, 10.965], [2.024, 8.855, 11.749], [-6.532, 4.208, 12.001], [0.374, 2.557, 12.181], [-2.633, 2.95, 12.371], [-1.689, 7.87, 12.121], [0.832, 6.163, 11.856], [-5.574, 8.478, 12.705], [-4.516, 11.11, 13.282], [-1.114, 10.432, 13.247], [-1.584, 5.454, 13.78], [-4.456, 5.856, 12.984], [-3.388, -0.014, 14.378], [-3.585, 5.326, 16.011], [1.591, 4.738, 15.344], [-0.618, 11.07, 16.762], [-6.557, 5.141, 15.13], [-1.888, 2.99, 15.317], [-3.279, 8.075, 14.68], [-3.982, 10.349, 17.051], [2.484, 8.844, 17.545], [-3.288, 4.572, 19.536], [3.208, 2.86, 17.697], [-1.304, 6.615, 17.476], [-0.025, 9.355, 19.956], [-6.914, 4.259, 19.399], [-0.245, 3.556, 19.292], [-3.11, 8.487, 20.272], [1.922, 6.255, 19.895]]}}, {"contact_face": "(110)", "contact_strains_percent": [4.4, -1.6], "area_angstrom2": 103.6, "formula": "Al23As54In23Na37", "electron_barrier_eV": 0.76, "hole_barrier_eV": 0.6, "interface_energy_J_per_m2": -0.89, "rough_electron_barriers_at_the_semiconductors_upper_and_lower_faces_from_the_field_in_its_middle_eV": [0.83, 0.69], "depth_of_the_deepest_atom_whose_bonding_differs_from_the_bulks_angstrom": 4.6, "k_mesh": [4, 2, 1], "largest_force_eV_per_angstrom": 0.037, "relaxation_settled": true, "thickest_mixed_layer_angstrom": 6.9, "contact_atoms": 37, "contact_atoms_over_3.6_angstrom_from_the_semiconductors": 1, "structure_from_the_learned_potential": {"lattice_angstrom": [[8.311, 0.0, 0.0], [0.0, 12.467, 0.0], [-3.537, -1.521, 35.314]], "species": ["As", "As", "Na", "Na", "Na", "Na", "Na", "Na", "As", "Na", "Na", "Na", "Na", "Na", "Na", "As", "Na", "As", "As", "Na", "In", "In", "In", "In", "In", "Na", "Na", "As", "As", "As", "As", "As", "As", "Al", "Al", "Al", "Al", "Al", "Al", "As", "As", "As", "As", "As", "As", "In", "In", "In", "In", "In", "In", "As", "As", "As", "As", "As", "As", "Al", "Al", "Al", "Al", "Al", "Al", "As", "As", "As", "As", "As", "As", "In", "In", "In", "In", "In", "In", "As", "As", "As", "As", "As", "As", "Al", "Al", "Al", "Al", "Al", "Al", "As", "As", "As", "As", "As", "As", "In", "In", "In", "In", "In", "In", "As", "As", "As", "As", "As", "As", "Na", "Na", "Al", "Al", "Al", "Al", "As", "Al", "As", "As", "As", "Na", "Na", "Na", "Na", "Na", "As", "As", "Na", "Na", "Na", "Na", "Na", "Na", "Na", "Na", "Na", "Na", "Na", "Na", "Na", "Na"], "cartesian_positions_angstrom": [[4.603, 1.987, -16.147], [1.323, 5.464, -15.312], [1.68, 1.049, -15.177], [3.728, 4.031, -14.309], [7.044, 4.011, -15.97], [2.233, 8.144, -14.538], [4.416, 11.713, -14.844], [7.262, 10.425, -13.75], [1.793, 10.924, -13.839], [6.362, 1.895, -13.802], [-0.976, 6.542, -13.74], [3.424, 1.048, -12.488], [0.633, 4.157, -12.701], [3.991, 6.459, -12.34], [0.397, 0.102, -11.759], [6.032, 4.243, -12.132], [3.79, 10.21, -11.85], [6.094, 8.372, -11.939], [5.922, 12.358, -11.92], [0.582, 8.843, -11.593], [1.97, 5.7, -10.334], [6.1, 2.152, -10.387], [2.017, 2.732, -10.372], [6.273, 6.232, -10.272], [6.268, 10.386, -10.121], [2.22, 8.434, -9.167], [2.219, 12.316, -9.32], [0.161, 10.389, -8.755], [4.136, 6.236, -8.658], [8.243, 2.074, -8.738], [4.08, 2.105, -8.664], [4.154, 10.382, -8.622], [-0.004, 6.246, -8.595], [-0.037, -0.014, -7.302], [8.26, 4.125, -7.276], [8.285, 8.368, -7.245], [4.236, -0.009, -7.232], [4.128, 4.172, -7.28], [4.274, 8.326, -7.217], [6.269, 0.003, -5.89], [6.198, 4.151, -5.909], [6.284, 8.314, -5.862], [2.081, 0.004, -5.945], [2.045, 4.151, -5.926], [2.109, 8.313, -5.93], [6.233, 10.389, -4.298], [6.233, 2.078, -4.298], [6.233, 6.233, -4.298], [2.078, 10.389, -4.298], [2.078, 2.078, -4.298], [2.078, 6.233, -4.298], [0.0, 10.389, -2.695], [0.0, 2.078, -2.695], [0.0, 6.233, -2.695], [4.156, 10.389, -2.695], [4.156, 2.078, -2.695], [4.156, 6.233, -2.695], [0.0, 0.0, -1.348], [8.311, 4.156, -1.348], [8.311, 8.311, -1.348], [4.156, 0.0, -1.348], [4.156, 4.156, -1.348], [4.156, 8.311, -1.348], [6.233, 0.0, 0.0], [6.233, 4.156, 0.0], [6.233, 8.311, 0.0], [2.078, 0.0, 0.0], [2.078, 4.156, 0.0], [2.078, 8.311, 0.0], [6.233, 10.389, 1.603], [6.233, 2.078, 1.603], [6.233, 6.233, 1.603], [2.078, 10.389, 1.603], [2.078, 2.078, 1.603], [2.078, 6.233, 1.603], [0.0, 10.389, 3.206], [0.0, 2.078, 3.206], [0.0, 6.233, 3.206], [4.156, 10.389, 3.206], [4.156, 2.078, 3.206], [4.156, 6.233, 3.206], [0.0, 0.0, 4.554], [8.311, 4.156, 4.554], [8.311, 8.311, 4.554], [4.156, 0.0, 4.554], [4.156, 4.156, 4.554], [4.156, 8.311, 4.554], [6.227, 0.003, 5.878], [6.244, 4.157, 5.916], [6.24, 8.314, 5.924], [2.076, 0.01, 5.88], [2.072, 4.124, 5.894], [2.072, 8.317, 5.922], [6.191, 2.06, 7.489], [2.045, 2.056, 7.509], [2.099, 6.181, 7.49], [2.078, 10.45, 7.516], [6.24, 6.215, 7.536], [6.239, 10.44, 7.517], [8.259, 1.961, 9.09], [4.126, 2.041, 9.127], [8.302, 10.291, 9.147], [4.146, 6.299, 9.142], [4.17, 10.349, 9.14], [0.08, 6.227, 9.251], [2.132, 8.433, 9.956], [6.283, 8.221, 10.046], [4.058, 4.175, 10.296], [8.207, 4.044, 10.33], [8.296, 12.351, 10.445], [4.133, 12.41, 10.442], [6.148, 4.137, 11.856], [0.724, 6.436, 11.956], [1.905, 4.221, 11.871], [2.062, 12.346, 11.926], [6.199, 12.28, 11.953], [3.977, 6.466, 12.06], [8.218, 9.949, 12.173], [4.047, 10.035, 12.103], [0.047, 1.917, 12.656], [3.961, 2.03, 12.669], [6.717, 6.432, 12.798], [1.997, 8.1, 13.29], [2.007, 10.867, 14.393], [2.03, 5.203, 14.676], [5.89, 12.222, 14.804], [6.675, 4.189, 14.748], [8.034, 7.718, 15.158], [4.541, 7.883, 14.992], [4.744, 5.249, 17.762], [1.554, 1.811, 16.502], [3.434, 11.546, 17.884], [2.171, 7.865, 17.703], [8.378, 4.821, 18.131], [6.819, 1.919, 18.006], [8.219, 11.07, 17.242], [5.931, 8.786, 18.565]]}, "structure_relaxed_in_r2scan": {"lattice_angstrom": [[8.311, 0.0, 0.0], [0.0, 12.467, 0.0], [-3.541, -1.487, 35.297]], "species": ["As", "As", "Na", "Na", "Na", "Na", "Na", "Na", "As", "Na", "Na", "Na", "Na", "Na", "Na", "As", "Na", "As", "As", "Na", "In", "In", "In", "In", "In", "Na", "Na", "As", "As", "As", "As", "As", "As", "Al", "Al", "Al", "Al", "Al", "Al", "As", "As", "As", "As", "As", "As", "In", "In", "In", "In", "In", "In", "As", "As", "As", "As", "As", "As", "Al", "Al", "Al", "Al", "Al", "Al", "As", "As", "As", "As", "As", "As", "In", "In", "In", "In", "In", "In", "As", "As", "As", "As", "As", "As", "Al", "Al", "Al", "Al", "Al", "Al", "As", "As", "As", "As", "As", "As", "In", "In", "In", "In", "In", "In", "As", "As", "As", "As", "As", "As", "Na", "Na", "Al", "Al", "Al", "Al", "As", "Al", "As", "As", "As", "Na", "Na", "Na", "Na", "Na", "As", "As", "Na", "Na", "Na", "Na", "Na", "Na", "Na", "Na", "Na", "Na", "Na", "Na", "Na", "Na"], "cartesian_positions_angstrom": [[4.643, 1.976, -16.123], [1.307, 5.396, -15.327], [1.736, 1.065, -15.201], [3.725, 4.011, -14.283], [7.028, 4.012, -16.11], [2.16, 8.126, -14.557], [4.408, 11.673, -14.879], [7.251, 10.409, -13.762], [1.77, 10.928, -13.844], [6.382, 1.899, -13.795], [-0.971, 6.529, -13.733], [3.426, 1.046, -12.49], [0.643, 4.159, -12.722], [3.971, 6.483, -12.299], [0.39, 0.142, -11.781], [6.034, 4.246, -12.103], [3.773, 10.183, -11.859], [6.095, 8.371, -11.921], [5.914, 12.348, -11.908], [0.585, 8.819, -11.596], [1.955, 5.702, -10.33], [6.095, 2.142, -10.372], [2.021, 2.778, -10.374], [6.276, 6.232, -10.259], [6.273, 10.382, -10.118], [2.226, 8.434, -9.202], [2.224, 12.311, -9.359], [0.167, 10.389, -8.735], [4.136, 6.233, -8.648], [8.245, 2.072, -8.728], [4.08, 2.098, -8.652], [4.148, 10.38, -8.618], [-0.009, 6.247, -8.576], [-0.039, -0.014, -7.301], [8.257, 4.122, -7.276], [8.283, 8.368, -7.241], [4.238, -0.014, -7.231], [4.133, 4.168, -7.276], [4.274, 8.319, -7.214], [6.27, 0.002, -5.882], [6.199, 4.151, -5.894], [6.282, 8.316, -5.853], [2.081, 0.007, -5.938], [2.044, 4.151, -5.921], [2.109, 8.312, -5.922], [6.233, 10.389, -4.298], [6.233, 2.078, -4.298], [6.233, 6.233, -4.298], [2.078, 10.389, -4.298], [2.078, 2.078, -4.298], [2.078, 6.233, -4.298], [0.0, 10.389, -2.695], [0.0, 2.078, -2.695], [0.0, 6.233, -2.695], [4.156, 10.389, -2.695], [4.156, 2.078, -2.695], [4.156, 6.233, -2.695], [0.0, 0.0, -1.348], [8.311, 4.156, -1.348], [8.311, 8.311, -1.348], [4.156, 0.0, -1.348], [4.156, 4.156, -1.348], [4.156, 8.311, -1.348], [6.233, 0.0, 0.0], [6.233, 4.156, 0.0], [6.233, 8.311, 0.0], [2.078, 0.0, 0.0], [2.078, 4.156, 0.0], [2.078, 8.311, 0.0], [6.233, 10.389, 1.603], [6.233, 2.078, 1.603], [6.233, 6.233, 1.603], [2.078, 10.389, 1.603], [2.078, 2.078, 1.603], [2.078, 6.233, 1.603], [0.0, 10.389, 3.206], [0.0, 2.078, 3.206], [0.0, 6.233, 3.206], [4.156, 10.389, 3.206], [4.156, 2.078, 3.206], [4.156, 6.233, 3.206], [0.0, 0.0, 4.554], [8.311, 4.156, 4.554], [8.311, 8.311, 4.554], [4.156, 0.0, 4.554], [4.156, 4.156, 4.554], [4.156, 8.311, 4.554], [6.227, -0.0, 5.881], [6.242, 4.154, 5.915], [6.24, 8.317, 5.927], [2.076, 0.008, 5.886], [2.074, 4.12, 5.896], [2.073, 8.316, 5.926], [6.191, 2.059, 7.492], [2.042, 2.054, 7.519], [2.102, 6.178, 7.491], [2.077, 10.446, 7.526], [6.252, 6.213, 7.537], [6.239, 10.436, 7.528], [8.254, 1.966, 9.088], [4.125, 2.04, 9.119], [8.3, 10.301, 9.156], [4.15, 6.306, 9.134], [4.17, 10.346, 9.144], [0.084, 6.226, 9.233], [2.122, 8.416, 9.955], [6.291, 8.206, 10.058], [4.055, 4.179, 10.281], [8.225, 4.05, 10.327], [8.286, 12.367, 10.456], [4.131, 12.416, 10.445], [6.16, 4.138, 11.842], [0.737, 6.424, 11.991], [1.919, 4.211, 11.858], [2.059, 12.35, 11.925], [6.189, 12.291, 11.951], [3.974, 6.459, 12.07], [8.227, 9.944, 12.184], [4.048, 10.026, 12.112], [0.04, 1.923, 12.749], [3.971, 2.04, 12.702], [6.722, 6.446, 12.782], [1.999, 8.097, 13.275], [1.999, 10.869, 14.414], [2.034, 5.13, 14.736], [5.912, 12.221, 14.831], [6.635, 4.227, 14.752], [8.05, 7.715, 15.178], [4.544, 7.888, 15.015], [4.789, 5.328, 17.781], [1.548, 1.784, 16.452], [3.376, 11.509, 17.87], [2.151, 7.894, 17.663], [8.313, 4.881, 18.076], [6.853, 1.952, 17.914], [8.261, 11.075, 17.249], [5.922, 8.834, 18.504]]}}], "notes_on_the_results": {"notes": ["in cells 1 and 2 the two interfaces together are rich in the semiconductor's anions, as the search could choose among a face's endings and add atoms; a real contact with fewer to draw on could have another barrier", "in all of its cells the two crystals have mixed, so the interface isn't abrupt: the barrier there is that of the mixed layer found, and not of the contact's own crystal and face, and the interface energy includes the heat of that reaction, as far as this thin cell and short search let it go", "the search could add or remove atoms at the chemical potentials given, as if from a reservoir, and the interface energy includes what that gained; had the two crystals been their only source, with pure elements left over or the alloy's proportions shifted, the same cells would give −0.68 J/m², or less if those elements reacted in turn", "in cells 1 and 2 the thin contact has sheared, changed its structure or lost its order, as most atoms in its middle have left its crystal's sites, and the interface energy includes what that gained", "along (001) this ordered alloy is a stack of pure planes, and the search tried only three of each face's four endings, so which parent compound's layer meets the contact, and a surplus of up to a plane, may come from that limit or from only a slight preference"]}, "run_times": ["structure search with the learned potential PET-MAD, 6 runs (97 to 139 atoms): 435 to 929 s each on 16 vCPUs (AMD EPYC).", "r²SCAN relaxation in our DFT code, 2 runs (116 to 137 atoms): 110 to 144 s each on 16 vCPUs (AMD EPYC).", "r²SCAN single point in our DFT code (116 atoms): 676 s on 16 vCPUs (AMD EPYC).", "r²SCAN single point in our DFT code (137 atoms): 137 s on 16 vCPUs (AMD EPYC)."]}